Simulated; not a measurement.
{"formula": "Hf3Ni4Sb4", "space_group": "I-42m", "property": "surface energy and band edges", "of": {"face": "(1 0 0)", "termination": "2 Ni, with Hf3Sb4 at 1.45 Å beneath it as cut"}, "method": {"name": "r²SCAN on a slab, with HSE06 for the band edges that are marked so", "program": "dft", "known_error": "In our tests on ten faces, ionisation energies were on average 0.4 eV off in HSE06 and 0.8 in r²SCAN, and up to 1.1 and 1.7 too low (MgO), and seven faces' affinities 0.3 and 0.4 eV off on average, and up to 0.9 and 1.2; the surface energy is untested."}, "notes": ["The slab has no spin, so any moment that Ni would take up at the face is left out.", "The band edges given are the crystal's own.", "The surface stress is rough: in our test on one face of a metal, it went from 0.8 to 1.9 N/m with the mesh and the thickness.", "The cut parts a slightly buckled plane of atoms, and a face that ends in the whole plane can have very different values.", "The cut breaks 11.1 Ni–Sb (2.57 to 2.64 Å), 8.3 Hf–Sb (3.02 Å) and 5.5 Hf–Ni (2.58 Å) bonds per nm², for the two new faces together.", "The slab is bare and stoichiometric. A learned potential (PET-OMat) chose its cut and starting positions, from which r²SCAN relaxed it, with its middle held. A reconstruction may have been missed.", "The values leave out spin–orbit coupling."], "caution": "Some of these results are doubtful; see the notes after them.", "values": {"surface_energy_J_per_m2": 1.66, "ionisation_energy_eV": 4.36, "electron_affinity_eV": 3.57, "ionisation_energy_hse06_eV": 4.31, "electron_affinity_hse06_eV": 3.46, "work_function_eV": 3.85, "gap_at_face_eV": 0.0, "tensile_surface_stress_averaged_over_directions_N_per_m": 0.7, "outer_atoms_move_out_from_slab_middle_A": {"Ni": -0.22}}, "structure": {"cell": {"a": 6.04, "c": 11.932}, "sites": [["Hf", "2a", 0, 0, 0], ["Hf", "4d", 0, 0.5, 0.25], ["Ni", "8i", 0.2393, 0.2393, 0.1292], ["Sb", "4c", 0, 0.5, 0], ["Sb", "4e", 0, 0, 0.2627]], "relaxed_in": "r²SCAN", "starting_structure": "a calculated one from the Open Quantum Materials Database", "slab": {"atoms": 66, "thickness_A": 18.1, "surface_cell": {"a": 6.04, "b": 11.93, "gamma": 90.0}}}, "ground_state": {"method": "r²SCAN", "program": "dft", "energy_above_hull_meV_per_atom": 0, "magnetic_order": "none"}, "notes_on_the_results": {"notes": ["The face has states of its own at the Fermi level. Moments or a larger reconstruction could open a gap and lower the energy.", "HSE06 was run on a mesh that is coarse for a slab with no gap, so its band edges are less sure.", "The remaining notes are on the crystal's structure and ground state.", "Without spin–orbit coupling, a narrow gap in r²SCAN of a compound of Sb, Te, Hg or Tl can be too wide as well as too narrow."]}, "run_times": {"this_property": ["The learned potential PET-OMat, first guess at the structure, which DFT may not use (11 atoms): 15 s on 4 vCPUs (Intel Xeon).", "The learned potential PET-OMat, screening and relaxations of candidate slabs, 3 runs (at most 128 atoms): from 48 s (1 face) to 3.9 min (12 faces) on 16 vCPUs (AMD EPYC), summing to 5.8 min.", "r²SCAN relaxation in a fixed cell, 11 runs (cell with vacuum): from 38 s (22 atoms, 16 k-points, 6 steps) to 5.3 min (66 atoms, 24 k-points, 4 steps) on 16 vCPUs, summing to 19 min.", "r²SCAN single point, 19 runs: from 39 s (44 atoms, 6 k-points, cell with vacuum) to 3.6 min (33 atoms, 72 k-points, cell with vacuum) on 16 vCPUs (Intel Xeon), summing to 33 min.", "r²SCAN single point, 5 runs: from 46 s (11 atoms, 150 k-points) to 2.7 min (22 atoms, 105 k-points) on 4 vCPUs (Intel Xeon), summing to 8.3 min.", "r²SCAN single point with band energies, 2 runs (66 atoms, bands at 14 k-points, cell with vacuum): 6.2 min (45 k-points) and 8.2 min (15 k-points) on 16 vCPUs (Intel Xeon).", "r²SCAN single point with band energies, 2 runs (11 atoms, bands at 1 k-point): 16 s (75 k-points) and 21 s (5×5×5 k-mesh) on 4 vCPUs (Intel Xeon).", "HSE06 single point with band energies (11 atoms, 75 k-points, bands at 6 k-points): 26 s on 16 vCPUs (AMD EPYC).", "HSE06 single point, 4 runs (cell with vacuum): from 2.2 min (22 atoms, 12 k-points) to 9.9 min (44 atoms, 6 k-points) on 16 vCPUs, summing to 21 min.", "Together these used 25 vCPU-hours.", "These runs were for 5 cuts of its faces together."]}}